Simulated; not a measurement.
{"formula": "Cd2Fe(PO4)2", "space_group": "P-1", "property": "band gap", "method": {"name": "HSE06, without phonons or spin–orbit coupling", "program": "dft", "known_error": "In our tests on 44 magnetic insulators of 3d metals, HSE06 missed the measured gap, mostly an edge of absorption, by 0.7 eV on average, and was usually too wide."}, "notes": ["Whether the gap is direct is judged in the zone of the magnetic cell, which is twice as large as the crystal's primitive cell and folds its bands.", "Excitations within a partly filled d shell can absorb light far below this gap.", "The remaining notes are on the crystal's structure and ground state.", "r²SCAN+U can choose the wrong magnetic order, or give one to a crystal that really has none."], "values": {"band_gap_eV": 3.23, "gap_type": "indirect, but nearly direct", "least_direct_gap_eV": 3.24, "sizes_of_the_largest_moments_within_atomic_spheres_μB": {"Fe": 3.44}}, "structure": {"cell": {"a": 4.952, "b": 5.623, "c": 6.769, "alpha": 74.66, "beta": 86.59, "gamma": 68.94}, "sites": [["Cd", "2i", 0.2937, 0.2774, 0.3085], ["Fe", "1a", 0, 0, 0], ["P", "2i", 0.3676, 0.3302, 0.7834], ["O", "2i", 0.1878, 0.6147, 0.6752], ["O", "2i", 0.2328, 0.2298, 0.9867], ["O", "2i", 0.3263, 0.6787, 0.1645], ["O", "2i", 0.3901, 0.1427, 0.6475]], "relaxed_in": "r²SCAN+U (U = 2.5 eV on Fe)", "starting_structure": "a calculated one from the Open Quantum Materials Database"}, "ground_state": {"method": "r²SCAN+U", "program": "dft", "energy_above_hull_meV_per_atom": 17, "band_gap_eV": 2.53, "magnetic_order": "antiferromagnetic"}, "run_times": {"this_property": ["HSE06 single point with band energies (26 atoms, 36 k-points, bands at 7 k-points, spin-polarised): 2.4 min on 16 vCPUs (Intel Xeon)."]}}